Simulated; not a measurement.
{"material": "amorphous SiO₂ on Si", "family": "amorphous insulators on silicon, germanium and other cubic channels", "design": {"channel": "Si", "host": "Si", "guest": "Si", "share": 0.5, "nitrogen": 0}, "what": "one periodic stack of amorphous SiO₂ and Si(001), with two interfaces", "formula": "O102Si131", "method": "A stack is periodic, with two abrupt interfaces on Si(001), and has no native oxide, interlayer, hydrogen or fixed charge. The insulator has just enough extra anions to take the electrons of the faces' cut bonds. The insulator was melted and quenched between the faces by the learned potential PET-MAD, with every mass set to 25 u, under restraints that keep the channel whole, its back bonds free of anions, the anions apart and the film unpolarised. Then r²SCAN relaxed it for up to about eight steps at one k-point, with the channel's inner planes held, and lined up the two sides by the potentials at their atoms. The insulator's edges are medians over 6 cells of the glass alone, which PET-MAD quenched and r²SCAN relaxed. They are from PBE0 with 1/ε∞ of exact exchange, in one snapshot of PET-MAD's zero-point and 300 K vibrations. The channel's edges are HSE06's at r²SCAN's lattice, with the valence edge raised as spin–orbit coupling raises r²SCAN's. The code is our DFT code, but for the channel's lattice and spin–orbit shift and the glass's ε∞, which are VASP's.", "check_against_measurements": {"summary": "This method failed its check, against internal photoemission from one group on 12 channels and photoemission from seven groups on silicon. Between channels, a change in the insulator's conduction edge over the channel's valence edge was 0.68 eV off (root mean square), where 0.5 was allowed and predicting no change gives 0.70. A change of insulator was 0.69 eV off for electrons, against 0.64, and 0.87 for holes, against 0.92. Without silica, both were about twice as far off as predicting no change. Against internal photoemission, the conduction edges of insulators other than silica lay 0.5 eV too low on silicon, on average, and 0.5 eV too high on germanium. Barriers for holes were 0.7 eV too high on average, and Al₂O₃'s and HfO₂'s on silicon 0.9 to 2.3 eV too high. Nine of the alloy channels weren't compared, SiGe among them. The channel's gap, which the barrier for electrons subtracts, is unchecked, as are the density, the permittivity and the bonds.", "properties": {}}, "caveats": ["The potential feels no long-range field, and it sets where the ions near the interface end up, and so the interface's dipole. Melting eight pairs again in r²SCAN moved their mean barriers by up to 0.7 eV, and the standard errors leave that out.", "A stack has a gap if r²SCAN gives it over 0.3 eV at its one k-point. The others are averaged in, and the mean is unsound if they are the majority.", "By our own rule, a cell is partly crystallised if its cations' strongest Bragg peak is over half a perfect crystal's. Glassy ones have 0.15 to 0.4 of it, and some lie between.", "The hybrid's gaps of these glasses can miss those of real films by about 2 eV either way. Silica's is 9.9 eV against a measured 8.9 (Afanas'ev and Stesmans, 2000)."], "against_photoemission": "In this design's mean, the insulator's conduction edge over the channel's valence edge is within 0.1 eV of the median of 3 series of measurements (whose values span 0.2 eV), and the barrier for holes is 1.02 eV above the median of 5 series of measurements (whose values span 0.5 eV).", "this_stack": {"electron_barrier_ev": 3.24, "hole_barrier_ev": null, "r2scan_gap_at_one_k_point_ev": 1.139}, "mean_of_all_stacks": {"electron_barrier_ev": 3.196, "hole_barrier_ev": null, "percent_with_a_gap": 100.0}, "partly_crystallised": false, "strongest_bragg_peak_of_the_cations": 0.211, "mean_atom_of_the_channel_faces": {"bonds_to_insulator_anions": 2.062, "bonds_to_insulator_cations": 0.062, "bonds_along_the_face": 0.0, "share_with_under_four_bonds": 0.062}, "largest_force_left_ev_angstrom": 0.099, "quench_ps": 13.8, "structure_from_learned_potential": {"lattice_angstrom": [[10.88, 0.0, 0.0], [0.0, 10.88, 0.0], [0.0, 0.0, 32.996]], "sites_fractional": [["Si", 0.015, 0.0162, 0.4111], ["Si", 0.2285, 0.2268, 0.4099], ["Si", 0.0284, 0.5219, 0.4132], ["Si", 0.2243, 0.7374, 0.4149], ["Si", 0.5161, 0.0279, 0.4039], ["Si", 0.7164, 0.2321, 0.4047], ["Si", 0.5086, 0.5269, 0.4329], ["Si", 0.7391, 0.7298, 0.4065], ["Si", 0.1274, 0.3776, 0.3717], ["Si", 0.3745, 0.1351, 0.3662], ["Si", 0.1199, 0.8713, 0.3709], ["Si", 0.3773, 0.6218, 0.3791], ["Si", 0.6112, 0.3902, 0.3729], ["Si", 0.8714, 0.1235, 0.3703], ["Si", 0.6211, 0.8709, 0.3695], ["Si", 0.8806, 0.6174, 0.3697], ["Si", 0.9989, 0.2517, 0.3304], ["Si", 0.2484, 0.9979, 0.3297], ["Si", 0.9981, 0.7492, 0.329], ["Si", 0.2561, 0.5014, 0.332], ["Si", 0.5032, 0.2603, 0.3285], ["Si", 0.7505, 0.9962, 0.3292], ["Si", 0.4934, 0.7433, 0.3312], ["Si", 0.7478, 0.4957, 0.3301], ["Si", 0.125, 0.125, 0.2885], ["Si", 0.375, 0.375, 0.2885], ["Si", 0.125, 0.625, 0.2885], ["Si", 0.375, 0.875, 0.2885], ["Si", 0.625, 0.125, 0.2885], ["Si", 0.875, 0.375, 0.2885], ["Si", 0.625, 0.625, 0.2885], ["Si", 0.875, 0.875, 0.2885], ["Si", 0.0, 0.0, 0.2473], ["Si", 0.25, 0.25, 0.2473], ["Si", 0.0, 0.5, 0.2473], ["Si", 0.25, 0.75, 0.2473], ["Si", 0.5, 0.0, 0.2473], ["Si", 0.75, 0.25, 0.2473], ["Si", 0.5, 0.5, 0.2473], ["Si", 0.75, 0.75, 0.2473], ["Si", 0.125, 0.375, 0.2061], ["Si", 0.375, 0.125, 0.2061], ["Si", 0.125, 0.875, 0.2061], ["Si", 0.375, 0.625, 0.2061], ["Si", 0.625, 0.375, 0.2061], ["Si", 0.875, 0.125, 0.2061], ["Si", 0.625, 0.875, 0.2061], ["Si", 0.875, 0.625, 0.2061], ["Si", 0.0, 0.25, 0.1649], ["Si", 0.25, 0.0, 0.1649], ["Si", 0.0, 0.75, 0.1649], ["Si", 0.25, 0.5, 0.1649], ["Si", 0.5, 0.25, 0.1649], ["Si", 0.75, 0.0, 0.1649], ["Si", 0.5, 0.75, 0.1649], ["Si", 0.75, 0.5, 0.1649], ["Si", 0.125, 0.125, 0.1236], ["Si", 0.375, 0.375, 0.1236], ["Si", 0.125, 0.625, 0.1236], ["Si", 0.375, 0.875, 0.1236], ["Si", 0.625, 0.125, 0.1236], ["Si", 0.875, 0.375, 0.1236], ["Si", 0.625, 0.625, 0.1236], ["Si", 0.875, 0.875, 0.1236], ["Si", 0.0015, 0.0027, 0.0783], ["Si", 0.2472, 0.2511, 0.082], ["Si", 0.0003, 0.4999, 0.0805], ["Si", 0.2459, 0.7501, 0.0823], ["Si", 0.5017, 0.0028, 0.0839], ["Si", 0.7616, 0.2361, 0.0822], ["Si", 0.5018, 0.5017, 0.0854], ["Si", 0.7536, 0.7439, 0.0825], ["Si", 0.1033, 0.3544, 0.0392], ["Si", 0.3718, 0.1192, 0.0424], ["Si", 0.1181, 0.8653, 0.038], ["Si", 0.378, 0.6257, 0.0438], ["Si", 0.6294, 0.3682, 0.0508], ["Si", 0.88, 0.1233, 0.0307], ["Si", 0.6332, 0.8796, 0.0453], ["Si", 0.8668, 0.6166, 0.0371], ["Si", 0.9226, 0.2501, 0.9696], ["Si", 0.2718, 0.9685, 0.0021], ["Si", 0.9796, 0.7515, 0.9948], ["Si", 0.2771, 0.4524, 0.0204], ["Si", 0.4891, 0.271, 0.0104], ["Si", 0.7717, 0.9613, 0.9961], ["Si", 0.4881, 0.7767, 0.0078], ["Si", 0.743, 0.466, 0.0019], ["O", 0.3681, 0.221, 0.8239], ["O", 0.1497, 0.9937, 0.7391], ["O", 0.6403, 0.1904, 0.8994], ["Si", 0.4405, 0.3458, 0.7154], ["Si", 0.5227, 0.3645, 0.5082], ["O", 0.4977, 0.3963, 0.4597], ["O", 0.2436, 0.4585, 0.5662], ["O", 0.0068, 0.1247, 0.6181], ["O", 0.6257, 0.259, 0.5097], ["Si", 0.7321, 0.0412, 0.6215], ["O", 0.1236, 0.6308, 0.428], ["O", 0.7723, 0.291, 0.4461], ["O", 0.0973, 0.4623, 0.6878], ["O", 0.3763, 0.8641, 0.9927], ["O", 0.894, 0.6555, 0.805], ["O", 0.2645, 0.8675, 0.5614], ["O", 0.9643, 0.1744, 0.699], ["Si", 0.0953, 0.5891, 0.9196], ["Si", 0.1574, 0.422, 0.7306], ["O", 0.6326, 0.9581, 0.6472], ["Si", 0.9566, 0.218, 0.7459], ["Si", 0.9258, 0.2004, 0.6525], ["O", 0.8471, 0.3531, 0.5156], ["O", 0.3838, 0.3747, 0.9974], ["O", 0.618, 0.6933, 0.7164], ["O", 0.8075, 0.8078, 0.688], ["Si", 0.7636, 0.2514, 0.4931], ["O", 0.3953, 0.6148, 0.8384], ["O", 0.8381, 0.5895, 0.4993], ["Si", 0.1624, 0.3017, 0.9185], ["Si", 0.2723, 0.6494, 0.7538], ["Si", 0.4933, 0.2065, 0.7962], ["O", 0.1753, 0.0657, 0.8153], ["O", 0.8761, 0.8582, 0.9808], ["O", 0.9744, 0.9773, 0.4576], ["Si", 0.3239, 0.0957, 0.9268], ["Si", 0.5039, 0.9523, 0.7643], ["O", 0.1466, 0.4487, 0.9259], ["O", 0.9761, 0.104, 0.7761], ["O", 0.4328, 0.9789, 0.4405], ["O", 0.266, 0.1448, 0.6853], ["O", 0.6207, 0.5022, 0.9733], ["O", 0.9927, 0.016, 0.541], ["Si", 0.7038, 0.8144, 0.724], ["Si", 0.3393, 0.9311, 0.4743], ["Si", 0.1677, 0.7899, 0.5875], ["O", 0.0505, 0.5129, 0.6106], ["Si", 0.0823, 0.0043, 0.7825], ["O", 0.4841, 0.8333, 0.794], ["O", 0.8515, 0.1967, 0.9294], ["O", 0.9249, 0.3472, 0.646], ["O", 0.8149, 0.2229, 0.846], ["Si", 0.764, 0.2937, 0.8052], ["O", 0.963, 0.5776, 0.8951], ["O", 0.4751, 0.6118, 0.9142], ["Si", 0.1936, 0.1766, 0.494], ["Si", 0.1957, 0.7789, 0.6715], ["O", 0.4336, 0.8924, 0.5097], ["O", 0.0602, 0.2488, 0.95], ["O", 0.4618, 0.2461, 0.7505], ["Si", 0.9794, 0.0024, 0.5898], ["O", 0.0667, 0.8892, 0.6004], ["O", 0.1773, 0.537, 0.7615], ["O", 0.4576, 0.2817, 0.6713], ["O", 0.815, 0.1139, 0.4993], ["O", 0.4221, 0.6833, 0.5482], ["O", 0.5352, 0.0639, 0.795], ["O", 0.7407, 0.6328, 0.9277], ["O", 0.5721, 0.7414, 0.9691], ["Si", 0.5989, 0.1203, 0.9407], ["Si", 0.9926, 0.4771, 0.6536], ["O", 0.0659, 0.3212, 0.7515], ["O", 0.0564, 0.6729, 0.9594], ["O", 0.2975, 0.3849, 0.7195], ["O", 0.3847, 0.9898, 0.7378], ["O", 0.1607, 0.2595, 0.8702], ["Si", 0.8136, 0.5513, 0.8941], ["O", 0.6616, 0.6128, 0.4368], ["O", 0.5424, 0.455, 0.7191], ["O", 0.2338, 0.7285, 0.6269], ["Si", 0.2935, 0.3186, 0.5652], ["O", 0.2994, 0.2704, 0.6116], ["O", 0.2578, 0.2582, 0.458], ["O", 0.2625, 0.8159, 0.4556], ["O", 0.4171, 0.3155, 0.538], ["O", 0.2067, 0.2264, 0.5397], ["O", 0.6215, 0.1227, 0.4199], ["O", 0.7357, 0.6005, 0.8558], ["Si", 0.7724, 0.5703, 0.8098], ["O", 0.2224, 0.6488, 0.901], ["O", 0.9024, 0.5879, 0.6683], ["O", 0.1223, 0.678, 0.5594], ["Si", 0.5137, 0.6277, 0.5151], ["Si", 0.7377, 0.6755, 0.4792], ["Si", 0.3573, 0.194, 0.6492], ["Si", 0.2661, 0.0138, 0.7098], ["O", 0.6143, 0.2867, 0.8087], ["O", 0.2477, 0.6985, 0.7084], ["O", 0.4904, 0.8757, 0.5887], ["O", 0.4649, 0.0596, 0.9355], ["O", 0.2468, 0.0376, 0.4897], ["O", 0.0151, 0.8745, 0.7943], ["O", 0.9755, 0.4546, 0.4534], ["O", 0.2604, 0.7526, 0.7896], ["Si", 0.1147, 0.5321, 0.5675], ["Si", 0.4041, 0.8307, 0.5529], ["O", 0.5679, 0.4945, 0.5276], ["O", 0.8181, 0.2553, 0.7608], ["O", 0.7858, 0.154, 0.6471], ["O", 0.8523, 0.3816, 0.9803], ["O", 0.6519, 0.5785, 0.7814], ["O", 0.2559, 0.9131, 0.6744], ["Si", 0.5577, 0.5845, 0.7433], ["O", 0.6358, 0.7157, 0.5112], ["O", 0.7833, 0.4049, 0.898], ["O", 0.2933, 0.2424, 0.9337], ["O", 0.3694, 0.8092, 0.867], ["O", 0.046, 0.182, 0.4873], ["Si", 0.5284, 0.9961, 0.6132], ["Si", 0.9296, 0.7207, 0.6893], ["Si", 0.7742, 0.2561, 0.8922], ["O", 0.2347, 0.0204, 0.9574], ["O", 0.413, 0.0708, 0.6294], ["Si", 0.9256, 0.4679, 0.4993], ["O", 0.7939, 0.7824, 0.4504], ["O", 0.9751, 0.7065, 0.7358], ["O", 0.6931, 0.0156, 0.9574], ["O", 0.6106, 0.9279, 0.7311], ["Si", 0.3813, 0.7577, 0.8196], ["O", 0.6267, 0.0837, 0.5883], ["Si", 0.5986, 0.6193, 0.9432], ["Si", 0.9556, 0.0672, 0.4969], ["O", 0.4172, 0.613, 0.7564], ["O", 0.2952, 0.0638, 0.8805], ["Si", 0.9219, 0.771, 0.7762], ["O", 0.0475, 0.7846, 0.6694], ["Si", 0.3648, 0.6653, 0.8846], ["O", 0.4531, 0.6181, 0.4701], ["O", 0.0369, 0.4807, 0.5299], ["O", 0.8398, 0.963, 0.6004], ["Si", 0.2483, 0.1568, 0.8457], ["O", 0.5811, 0.2275, 0.9743], ["O", 0.7862, 0.8238, 0.7654], ["O", 0.1287, 0.1145, 0.4127], ["O", 0.8184, 0.4307, 0.8089]]}, "structure_after_r2scan": {"lattice_angstrom": [[10.88, 0.0, 0.0], [0.0, 10.88, 0.0], [0.0, 0.0, 32.996]], "sites_fractional": [["Si", 0.0142, 0.0189, 0.4108], ["Si", 0.2278, 0.228, 0.4097], ["Si", 0.028, 0.5249, 0.4129], ["Si", 0.2229, 0.7394, 0.4147], ["Si", 0.515, 0.0295, 0.4039], ["Si", 0.7165, 0.2313, 0.4048], ["Si", 0.5086, 0.5232, 0.4296], ["Si", 0.7402, 0.7322, 0.4056], ["Si", 0.127, 0.3797, 0.3719], ["Si", 0.3742, 0.1365, 0.3661], ["Si", 0.119, 0.8732, 0.371], ["Si", 0.3759, 0.6252, 0.379], ["Si", 0.6128, 0.3909, 0.3736], ["Si", 0.871, 0.1254, 0.3702], ["Si", 0.6198, 0.8726, 0.3696], ["Si", 0.8814, 0.6197, 0.3693], ["Si", 0.9998, 0.2525, 0.3302], ["Si", 0.2485, 0.9986, 0.3296], ["Si", 0.9995, 0.7504, 0.3286], ["Si", 0.2562, 0.5029, 0.3317], ["Si", 0.5034, 0.2611, 0.3285], ["Si", 0.7507, 0.9967, 0.3291], ["Si", 0.4938, 0.7441, 0.3309], ["Si", 0.7481, 0.4967, 0.3299], ["Si", 0.125, 0.125, 0.2885], ["Si", 0.375, 0.375, 0.2885], ["Si", 0.125, 0.625, 0.2885], ["Si", 0.375, 0.875, 0.2885], ["Si", 0.625, 0.125, 0.2885], ["Si", 0.875, 0.375, 0.2885], ["Si", 0.625, 0.625, 0.2885], ["Si", 0.875, 0.875, 0.2885], ["Si", 0.0, 0.0, 0.2473], ["Si", 0.25, 0.25, 0.2473], ["Si", 0.0, 0.5, 0.2473], ["Si", 0.25, 0.75, 0.2473], ["Si", 0.5, 0.0, 0.2473], ["Si", 0.75, 0.25, 0.2473], ["Si", 0.5, 0.5, 0.2473], ["Si", 0.75, 0.75, 0.2473], ["Si", 0.125, 0.375, 0.2061], ["Si", 0.375, 0.125, 0.2061], ["Si", 0.125, 0.875, 0.2061], ["Si", 0.375, 0.625, 0.2061], ["Si", 0.625, 0.375, 0.2061], ["Si", 0.875, 0.125, 0.2061], ["Si", 0.625, 0.875, 0.2061], ["Si", 0.875, 0.625, 0.2061], ["Si", 0.0, 0.25, 0.1649], ["Si", 0.25, 0.0, 0.1649], ["Si", 0.0, 0.75, 0.1649], ["Si", 0.25, 0.5, 0.1649], ["Si", 0.5, 0.25, 0.1649], ["Si", 0.75, 0.0, 0.1649], ["Si", 0.5, 0.75, 0.1649], ["Si", 0.75, 0.5, 0.1649], ["Si", 0.125, 0.125, 0.1236], ["Si", 0.375, 0.375, 0.1236], ["Si", 0.125, 0.625, 0.1236], ["Si", 0.375, 0.875, 0.1236], ["Si", 0.625, 0.125, 0.1236], ["Si", 0.875, 0.375, 0.1236], ["Si", 0.625, 0.625, 0.1236], ["Si", 0.875, 0.875, 0.1236], ["Si", 0.0011, 0.003, 0.0782], ["Si", 0.2481, 0.2503, 0.0822], ["Si", 0.0008, 0.4992, 0.0808], ["Si", 0.246, 0.75, 0.0824], ["Si", 0.5021, 0.0026, 0.0839], ["Si", 0.7615, 0.2362, 0.0823], ["Si", 0.5011, 0.5019, 0.0854], ["Si", 0.7535, 0.7439, 0.0825], ["Si", 0.1042, 0.3539, 0.0394], ["Si", 0.3709, 0.1181, 0.0425], ["Si", 0.1173, 0.8648, 0.0379], ["Si", 0.3774, 0.626, 0.0433], ["Si", 0.6272, 0.367, 0.0511], ["Si", 0.8778, 0.1232, 0.0305], ["Si", 0.6325, 0.879, 0.0453], ["Si", 0.8655, 0.615, 0.0374], ["Si", 0.9203, 0.2489, 0.9702], ["Si", 0.2716, 0.9675, 0.0022], ["Si", 0.9766, 0.7514, 0.9954], ["Si", 0.2779, 0.4521, 0.0202], ["Si", 0.4876, 0.2693, 0.0105], ["Si", 0.7697, 0.961, 0.9962], ["Si", 0.4874, 0.7771, 0.008], ["Si", 0.7413, 0.4648, 0.0023], ["O", 0.3646, 0.2207, 0.8242], ["O", 0.1456, 0.997, 0.7385], ["O", 0.6391, 0.189, 0.8994], ["Si", 0.4365, 0.3461, 0.7155], ["Si", 0.5219, 0.3672, 0.5071], ["O", 0.4967, 0.3954, 0.4587], ["O", 0.2418, 0.4614, 0.5665], ["O", 0.0045, 0.1259, 0.6183], ["O", 0.6242, 0.2612, 0.5098], ["Si", 0.7289, 0.0434, 0.6202], ["O", 0.1231, 0.6327, 0.4286], ["O", 0.7727, 0.2902, 0.4461], ["O", 0.0937, 0.4654, 0.6874], ["O", 0.3771, 0.8649, 0.9918], ["O", 0.8867, 0.6589, 0.8054], ["O", 0.2642, 0.8682, 0.5625], ["O", 0.9572, 0.175, 0.6986], ["Si", 0.0924, 0.5886, 0.9199], ["Si", 0.1534, 0.4233, 0.73], ["O", 0.6305, 0.9602, 0.6464], ["Si", 0.9513, 0.2193, 0.7455], ["Si", 0.9216, 0.2024, 0.6518], ["O", 0.8447, 0.3566, 0.5156], ["O", 0.3843, 0.374, 0.9968], ["O", 0.6141, 0.6936, 0.7167], ["O", 0.802, 0.8088, 0.6877], ["Si", 0.7622, 0.2538, 0.4933], ["O", 0.3916, 0.6147, 0.8383], ["O", 0.8367, 0.5925, 0.4991], ["Si", 0.1598, 0.3013, 0.9188], ["Si", 0.2678, 0.6504, 0.754], ["Si", 0.4895, 0.2075, 0.7966], ["O", 0.1717, 0.0668, 0.8148], ["O", 0.8738, 0.8575, 0.9806], ["O", 0.9721, 0.9814, 0.4575], ["Si", 0.3214, 0.0948, 0.9268], ["Si", 0.4984, 0.9535, 0.7642], ["O", 0.1438, 0.4483, 0.9254], ["O", 0.9722, 0.1057, 0.7756], ["O", 0.43, 0.9845, 0.4407], ["O", 0.2629, 0.146, 0.6844], ["O", 0.6208, 0.5005, 0.9727], ["O", 0.9923, 0.0174, 0.5409], ["Si", 0.6985, 0.8159, 0.7237], ["Si", 0.3364, 0.9343, 0.4738], ["Si", 0.1652, 0.7911, 0.5876], ["O", 0.0484, 0.5153, 0.6102], ["Si", 0.0786, 0.0064, 0.7821], ["O", 0.4783, 0.8342, 0.7937], ["O", 0.8504, 0.1964, 0.9293], ["O", 0.9221, 0.3493, 0.6459], ["O", 0.8128, 0.2245, 0.8459], ["Si", 0.7606, 0.2946, 0.8055], ["O", 0.9604, 0.5761, 0.895], ["O", 0.4736, 0.6117, 0.914], ["Si", 0.1924, 0.1791, 0.4937], ["Si", 0.1907, 0.7805, 0.6718], ["O", 0.4304, 0.8967, 0.5097], ["O", 0.0579, 0.2487, 0.9501], ["O", 0.4577, 0.2483, 0.751], ["Si", 0.9778, 0.0042, 0.5894], ["O", 0.0639, 0.8902, 0.6007], ["O", 0.1738, 0.537, 0.7614], ["O", 0.4556, 0.2807, 0.6717], ["O", 0.8141, 0.1171, 0.5008], ["O", 0.421, 0.6841, 0.5459], ["O", 0.5314, 0.0649, 0.7946], ["O", 0.7393, 0.634, 0.9277], ["O", 0.5709, 0.7404, 0.9691], ["Si", 0.5969, 0.1186, 0.9407], ["Si", 0.9898, 0.4794, 0.6529], ["O", 0.0616, 0.3219, 0.7505], ["O", 0.0524, 0.6735, 0.9592], ["O", 0.2932, 0.3853, 0.719], ["O", 0.3797, 0.9924, 0.7378], ["O", 0.157, 0.2589, 0.8702], ["Si", 0.811, 0.5507, 0.8945], ["O", 0.6654, 0.6141, 0.4354], ["O", 0.5375, 0.4561, 0.7193], ["O", 0.2277, 0.7282, 0.6275], ["Si", 0.2934, 0.3221, 0.5647], ["O", 0.2998, 0.2732, 0.6112], ["O", 0.2574, 0.2604, 0.458], ["O", 0.261, 0.8179, 0.4557], ["O", 0.4171, 0.321, 0.538], ["O", 0.2073, 0.2291, 0.5395], ["O", 0.6204, 0.1238, 0.4205], ["O", 0.7311, 0.599, 0.8562], ["Si", 0.7671, 0.5709, 0.8103], ["O", 0.2201, 0.6481, 0.9011], ["O", 0.8986, 0.5897, 0.6676], ["O", 0.1201, 0.6801, 0.5593], ["Si", 0.5133, 0.6297, 0.5124], ["Si", 0.7376, 0.6779, 0.4778], ["Si", 0.3558, 0.1949, 0.6486], ["Si", 0.2622, 0.016, 0.7093], ["O", 0.6106, 0.2875, 0.8091], ["O", 0.2421, 0.7003, 0.7088], ["O", 0.4888, 0.8745, 0.5883], ["O", 0.4628, 0.0589, 0.9344], ["O", 0.2435, 0.0392, 0.4903], ["O", 0.0112, 0.8759, 0.7929], ["O", 0.9752, 0.4562, 0.4532], ["O", 0.2558, 0.7527, 0.7901], ["Si", 0.1124, 0.5339, 0.5669], ["Si", 0.4026, 0.8305, 0.552], ["O", 0.5679, 0.4976, 0.5259], ["O", 0.8133, 0.2564, 0.7608], ["O", 0.7817, 0.1574, 0.6454], ["O", 0.8499, 0.3816, 0.9798], ["O", 0.6464, 0.5793, 0.7818], ["O", 0.2526, 0.9138, 0.6744], ["Si", 0.5531, 0.5851, 0.7435], ["O", 0.6342, 0.7194, 0.5093], ["O", 0.7795, 0.4046, 0.8979], ["O", 0.291, 0.2414, 0.9331], ["O", 0.3673, 0.8087, 0.8673], ["O", 0.0444, 0.1857, 0.488], ["Si", 0.5258, 0.9958, 0.6123], ["Si", 0.9241, 0.7219, 0.6891], ["Si", 0.7721, 0.2557, 0.8926], ["O", 0.2329, 0.0193, 0.9574], ["O", 0.4113, 0.071, 0.6291], ["Si", 0.9234, 0.4707, 0.4987], ["O", 0.7953, 0.7854, 0.4496], ["O", 0.9661, 0.7041, 0.7357], ["O", 0.6904, 0.0131, 0.9571], ["O", 0.6043, 0.9284, 0.7307], ["Si", 0.3773, 0.7579, 0.82], ["O", 0.6228, 0.0836, 0.5871], ["Si", 0.5974, 0.6189, 0.9434], ["Si", 0.9544, 0.0706, 0.4968], ["O", 0.4127, 0.6147, 0.7563], ["O", 0.2909, 0.0623, 0.8804], ["Si", 0.916, 0.7724, 0.776], ["O", 0.0424, 0.7889, 0.6705], ["Si", 0.3624, 0.6645, 0.885], ["O", 0.4544, 0.6178, 0.4675], ["O", 0.0344, 0.4825, 0.5298], ["O", 0.8378, 0.9652, 0.6], ["Si", 0.2443, 0.1566, 0.8461], ["O", 0.5786, 0.2262, 0.974], ["O", 0.7812, 0.8272, 0.7649], ["O", 0.1295, 0.1149, 0.414], ["O", 0.8148, 0.4321, 0.8082]]}, "definitions": "The barrier for holes is the channel's valence edge less the insulator's, and that for electrons is the insulator's conduction edge less the channel's. By our own rule, the glass's valence edge passes over one filled level for every 20 anions, which in oxides usually puts it 0.2 to 0.7 eV under the highest, and with nitrogen can put it further. Its conduction edge passes over up to as many empty levels that are spread over fewer than ten atoms.", "notes_on_the_results": {"why_null": "The main method's barriers for holes are left null, as their mean misses the measurements on this pair by over 1 eV. So are any other method's that miss by as much, and any estimate that is made from them."}, "run_times": ["r²SCAN and HSE06 on the channel's crystal in our DFT code (8 atoms): 26 s on 16 vCPUs (Intel Xeon).", "melt, quench and vibrations of the glass with PET-MAD, 6 runs (117 atoms): 2,438 to 2,602 s each on 4 vCPUs (AMD EPYC).", "r²SCAN relaxation of the glass in our DFT code, 6 runs (117 atoms): 114 to 294 s each on 16 vCPUs (AMD EPYC, Intel Xeon).", "levels of the glass in our DFT code, once with HSE06 and twice with dielectric-dependent PBE0, 6 runs (117 atoms): 205 to 374 s each on 16 vCPUs (AMD EPYC, Intel Xeon).", "melt and quench of the insulator on the channel with PET-MAD, 10 runs (233 atoms): 681 to 1,278 s each on 16 vCPUs (AMD EPYC, Intel Xeon).", "r²SCAN relaxation of the stack in our DFT code, 10 runs (233 atoms): 61 to 306 s each on 16 vCPUs (AMD EPYC, Intel Xeon)."]}